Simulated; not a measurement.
{"formula": "AcMn2O6", "space_group": "P-31m", "property": "magnetic ordering temperature, exchange couplings and magnons", "method": {"name": "r²SCAN linear response, with a classical Monte Carlo", "program": "The DFT code and UppASD 6.0.2"}, "notes": ["The spins are turned slightly, with all the electrons free to relax, and the energy is mapped on E = −Σ J e·e over pairs of unit vectors, so a positive J favours parallel spins.", "The response leaves out the U with which the crystal was relaxed.", "The Curie–Weiss temperature is much rougher than an ordering temperature, and can have the wrong sign where couplings compete.", "A coupling's neighbours are the number of such pairs that an atom of its first site has, on average.", "The values leave out spin–orbit coupling.", "The remaining notes are on the crystal's structure and ground state.", "r²SCAN+U can choose the wrong magnetic order, or give one to a crystal that really has none."], "caution": "Some of these results are doubtful; see the notes after them.", "structure": {"cell": {"a": 4.972, "c": 5.343}, "sites": [["Mn", "2c", "1/3", "2/3", 0], ["Ac", "1b", 0, 0, 0.5], ["O", "6k", 0.3859, 0, 0.1994]], "relaxed_in": "r²SCAN+U (U = 1.7 eV on Mn)", "starting_structure": "a calculated one from the Open Quantum Materials Database"}, "values": {"curie_temperature_K": 250, "mean_field_temperature_K": 358, "curie_weiss_temperature_K": 358, "model_keeps_the_order": true, "magnon_bandwidth_meV": 137, "spin_wave_stiffness_meV_Å2": 224, "exchange_stiffness_pJ_per_m": 3.9, "mean_spins_with_what_they_induce_μB": {"Mn": 2.5}, "chief_couplings": [{"pair": "Mn–Mn", "distance_Å": 2.87, "neighbours": 3, "J_meV": 25.1}, {"pair": "Mn–Mn", "distance_Å": 4.97, "neighbours": 6, "J_meV": -0.5}, {"pair": "Mn–Mn", "distance_Å": 7.3, "neighbours": 6, "J_meV": 2.1}, {"pair": "Mn–Mn", "distance_Å": 7.3, "neighbours": 6, "J_meV": 0.1}, {"pair": "Mn–Mn", "distance_Å": 7.84, "neighbours": 6, "J_meV": 1.7}]}, "ground_state": {"method": "r²SCAN+U", "program": "dft", "energy_above_hull_meV_per_atom": 50, "magnetic_order": "ferromagnetic"}, "notes_on_the_results": {"notes": ["An oxide or a halide without a gap is often a false metal, whose couplings can be far from the real crystal's.", "In this calculation it is a metal.", "All of one atom's couplings add up to: Mn +92.5 meV. The model fades them out between 12 and 24 Å, and each sum is of the faded ones, though the chief couplings are given whole.", "In the model this order is stable against every small turn, so no spiral, canting or other order lies lower.", "The magnons are from linear spin-wave theory without anisotropy. Their stiffness is the geometric mean of three principal values that run from 200 to 270 meV Å². The higher magnons would be broadened by the electrons' spin flips.", "The response is on a k-mesh of 900 points, with a smearing of 0.1 eV.", "A metal's distant couplings converge slowly. In our test on 142 metals of up to 16 atoms, by the force theorem, a k-mesh 1.5 times as fine, with the couplings faded out by 36 Å, changed the mean-field temperature by a median 1%. It changed those stiffnesses and magnon speeds that we would give as values by a median 3%, and one in ten by over 14%, and it reversed the order's stability against small turns in 9 of the metals.", "The remaining notes are on the crystal's structure and ground state.", "The Mn ions lie on a symmetry axis and, by a rough count from the net moment, may have their d level partly filled. Uniform strains that split it led to no clearly lower state, but no run started from a Jahn–Teller distortion that alternates from ion to ion. So r²SCAN+U could have missed a gap that needs such a distortion, or an order of the orbitals or charges.", "The crystal comes out as a metal with its U, which suits insulators: a U favours moments, and an order of charges or orbitals that would open a gap can be missed."]}, "run_times": {"this_property": ["r²SCAN single point (9 atoms, 150 k-points, spin-polarised, light settings): 20 s on 4 vCPUs (Intel Xeon).", "r²SCAN single point with exchange couplings (9 atoms, 900 k-points, spin-polarised): 14 min on 4 vCPUs (Intel Xeon).", "UppASD, classical Heisenberg Monte Carlo temperature scan with the model's ground state and spin waves (2 spins and 1,010 couplings per cell, supercells of some thousands of spins): 3.1 min on 2 vCPUs (AMD EPYC).", "Together these used 65 vCPU-minutes."]}}